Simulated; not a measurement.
{"formula": "Ta6Rh5Ir", "space_group": "Immm", "property": "electric field gradients and quadrupole couplings", "method": {"name": "r²SCAN", "program": "dft", "known_error": "In our tests on 74 crystals, 83 quadrupole couplings of various elements lay typically 10% from the measured ones, and within 25% four times in five, though small ones can be far off."}, "notes": ["Spin–orbit coupling is left out, which can move the gradients at and beside Ta and Ir. In our tests it moved some heavy elements' by next to nothing, and Bi's in Bi₂Se₃ by over half."], "caution": "Some of these results are doubtful; see the notes after them.", "values": {"sites": null}, "structure": {"cell": {"a": 4.041, "b": 7.663, "c": 12.125}, "sites": [["Ta", "4g", 0, 0.2503, 0], ["Ta", "8l", 0, 0.25, 0.3335], ["Rh", "2b", 0, 0.5, 0.5], ["Rh", "4i", 0, 0, 0.1665], ["Rh", "4j", 0.5, 0, 0.3323], ["Ir", "2c", 0.5, 0.5, 0]], "relaxed_in": "r²SCAN", "starting_structure": "a calculated one from the Alexandria database"}, "ground_state": {"method": "r²SCAN", "program": "dft", "energy_above_hull_meV_per_atom": 54, "magnetic_order": "none"}, "notes_on_the_results": {"notes": ["The gradients are for atoms at rest. Vzz is the tensor's principal value of largest size, in 10²¹ V/m², and η its asymmetry. C_Q is the size of eQVzz/h, for ¹⁹¹Ir, which has spin 3/2 and Q = +816 mb (Stone, IAEA, INDC(NDS)-0833, 2021). A site's number counts its element's sites in the structure's order. None is given as a value, since a gradient at Ir didn't settle.", "The gradient at Ir didn't settle, since its Vzz of about −0.60 changes by 0.58 on a coarser mesh of k-points.", "Vzz at other sites: Ta1 −2.44, Ta2 −2.46, Rh1 +2.27, Rh2 +1.84, Rh3 +2.08.", "At another element's site that isn't called unsure, a coarser mesh of k-points may change the gradient by up to a quarter, or by 0.04 × 10²¹ V/m² where it is small."]}, "run_times": {"this_property": ["r²SCAN single point with electric field gradients, 2 runs (12 atoms, 800 eV cutoff): 79 s (540 k-points) and 2.5 min (1,080 k-points) on 16 vCPUs (Intel Xeon)."]}}